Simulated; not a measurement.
{"formula": "V4Mo2O13", "space_group": "P1", "property": "electronic permittivity and Born charges", "method": {"name": "HSE06 perturbation theory, with the ions held, on the structure from r²SCAN+U (U = 1 eV on V and 2.7 eV on Mo), in its magnetic order", "program": "dft", "known_error": "In our tests of HSE06 on 15 magnetic insulators, beside four in which it gave no value or didn't finish, the electronic permittivity was typically 6% from the measured one, and no crystal's mean error was much over 10%, except in two compounds of Eu, whose values were 20 and 51% too high."}, "notes": ["The indices and the reflectance, at normal incidence, hold well below the gap and above the vibrations, and the polarisability is by Clausius and Mossotti's relation. A single permittivity is a mean over directions, and the single index and the reflectance follow from the mean electronic permittivity. The principal indices are listed lowest first, and the birefringence is their spread.", "Tensors have x along a and y in the plane of a and b, and a Born tensor is that of the atom at its site's listed position, with a row for each direction of the field. An element's sites are numbered in the structure's order.", "The structure's stability wasn't tested in HSE06.", "The remaining notes are on the crystal's structure and ground state.", "In our tests on oxides, the gap in r²SCAN with a U missed measured ones by 0.5 eV on average, and was about as often too wide as too narrow.", "r²SCAN+U can choose the wrong magnetic order, or give one to a crystal that really has none."], "caution": "Some of these results are doubtful; see the notes after them.", "values": {"electronic_permittivity": 5.18, "refractive_index": 2.28, "principal_refractive_indices": [2.132, 2.264, 2.42], "birefringence": 0.288, "reflectance_below_the_gap": 0.152, "electronic_polarisability_Å3_per_formula_unit": 32.7, "electronic_permittivity_tensor": [[5.25, 0.29, -0.55], [0.29, 4.96, 0.09], [-0.55, 0.09, 5.32]], "born_charges_e": [{"site": "V1", "mean": 3.97, "tensor": [[4.1, 0.65, -0.77], [-0.47, 3.6, 0.76], [-0.84, 0.25, 4.23]]}, {"site": "V2", "mean": 4.43, "tensor": [[5.21, 0.85, -0.45], [1.66, 4.25, -0.72], [0.17, -0.12, 3.85]]}, {"site": "V3", "mean": 4.7, "tensor": [[4.49, 0.8, -0.93], [-0.29, 4.22, 0.58], [-0.84, -0.14, 5.41]]}, {"site": "V4", "mean": 4.12, "tensor": [[4.16, 1.71, 0.98], [0.84, 4.68, 0.02], [0.54, -0.4, 3.54]]}, {"site": "Mo1", "mean": 4.78, "tensor": [[4.7, -0.22, -0.16], [0.73, 4.7, -0.04], [-0.42, 0.15, 4.95]]}, {"site": "Mo2", "mean": 4.86, "tensor": [[5.01, -0.25, -0.11], [0.39, 5.03, -0.51], [0.3, -0.41, 4.55]]}, {"site": "O1", "mean": -1.92, "tensor": [[-1.03, 0.45, 0.29], [0.37, -1.14, -0.75], [0.17, -0.42, -3.59]]}, {"site": "O2", "mean": -1.81, "tensor": [[-2.48, 1.84, 0.36], [1.59, -2.18, -0.24], [0.61, -0.49, -0.77]]}, {"site": "O3", "mean": -2.14, "tensor": [[-1.74, -1.26, 0.01], [-0.95, -2.65, 1.22], [0.35, 1.26, -2.01]]}, {"site": "O4", "mean": -2.3, "tensor": [[-1.85, -1.35, 0.47], [-0.94, -2.74, 1.12], [0.68, 1.53, -2.31]]}, {"site": "O5", "mean": -2.23, "tensor": [[-2.55, 1.71, -0.21], [1.65, -2.42, 0.57], [-0.3, 0.24, -1.71]]}, {"site": "O6", "mean": -1.39, "tensor": [[-0.74, 0.24, 0.62], [0.21, -1.25, -0.92], [0.35, -1.01, -2.19]]}, {"site": "O7", "mean": -2.52, "tensor": [[-3.96, -1.75, 0.54], [-2.1, -2.18, 0.64], [0.27, 0.38, -1.41]]}, {"site": "O8", "mean": -1.86, "tensor": [[-1.05, -0.16, 0.03], [0.09, -1.23, 0.4], [-0.77, 0.86, -3.29]]}, {"site": "O9", "mean": -1.75, "tensor": [[-2.53, -1.27, -0.67], [-1.51, -1.88, -0.52], [-0.85, -0.29, -0.85]]}, {"site": "O10", "mean": -2.36, "tensor": [[-2.74, 0.36, 1.28], [0.92, -1.35, -0.86], [2.28, -0.69, -3.0]]}, {"site": "O11", "mean": -1.76, "tensor": [[-2.64, -1.13, -0.74], [-1.29, -1.67, -0.5], [-0.99, -0.61, -0.98]]}, {"site": "O12", "mean": -2.48, "tensor": [[-2.44, 0.9, -0.12], [0.67, -1.71, 0.17], [-0.41, 0.15, -3.29]]}, {"site": "O13", "mean": -2.36, "tensor": [[-1.91, -2.13, -0.42], [-1.55, -4.07, -0.4], [-0.31, -0.22, -1.11]]}]}, "structure": {"cell": {"a": 5.064, "b": 5.226, "c": 9.137, "alpha": 99.43, "beta": 89.63, "gamma": 98.81}, "sites": [["V", "1a", 0, 0, 0], ["V", "1a", 0.1394, 0.7737, 0.6768], ["V", "1a", 0.5086, 0.2395, 0.2517], ["V", "1a", 0.7331, 0.1103, 0.6195], ["Mo", "1a", 0.0408, 0.718, 0.3205], ["Mo", "1a", 0.4609, 0.5124, 0.9103], ["O", "1a", 0.0115, 0.912, 0.5005], ["O", "1a", 0.2089, 0.4558, 0.3297], ["O", "1a", 0.2061, 0.9255, 0.1949], ["O", "1a", 0.2867, 0.321, 0.0391], ["O", "1a", 0.2827, 0.778, 0.8833], ["O", "1a", 0.4775, 0.3031, 0.7445], ["O", "1a", 0.4722, 0.8203, 0.6048], ["O", "1a", 0.602, 0.1795, 0.4139], ["O", "1a", 0.7123, 0.597, 0.2584], ["O", "1a", 0.7369, 0.122, 0.1122], ["O", "1a", 0.7894, 0.6347, 0.9693], ["O", "1a", 0.9353, 0.0217, 0.7832], ["O", "1a", 0.9712, 0.4698, 0.6383]], "relaxed_in": "r²SCAN+U (U = 1 eV on V and 2.7 eV on Mo)", "starting_structure": "a calculated one from the Open Quantum Materials Database"}, "ground_state": {"method": "r²SCAN+U", "program": "dft", "energy_above_hull_meV_per_atom": 101, "magnetic_order": "ferromagnetic", "kind_of_order_is_decided_in_this_method": false}, "notes_on_the_results": {"notes": ["Where the gap without exact exchange is narrow or closed, as it is here, HSE06's electronic permittivity can be far off.", "The remaining notes are on the crystal's structure and ground state.", "The magnetic order is undecided, since the lowest states are too close to rank with confidence.", "The gap depends on the order: in r²SCAN+U and on the same k-points, another state, with opposed spins and no net moment, has a gap that is 0.16 eV wider."]}, "run_times": {"this_property": ["HSE06 single point (19 atoms, 40 k-points, spin-polarised): 19 min on 16 vCPUs (AMD EPYC).", "HSE06 DFPT permittivity and Born charges with their ground state (19 atoms, 40 k-points, further k-points of its own for the field's response, spin-polarised): 12 min on 32 vCPUs (AMD EPYC).", "Together these used 12 vCPU-hours."]}}